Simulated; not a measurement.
{"formula": "C28H46Mn", "space_group": "P-1", "property": "electric field gradients and quadrupole couplings", "method": {"name": "r²SCAN+rVV10", "program": "dft", "known_error": "In our tests on 74 crystals, none a known magnet or with a U, 83 quadrupole couplings lay typically 10% from the measured ones, but small ones can be far off, and in four salts with nearly degenerate d orbitals Fe's Mössbauer splittings were mostly 1.6 to 3 times too large."}, "notes": ["The gradients are for atoms at rest. Vzz is the tensor's principal value of largest size. A coupling is the size of eQVzz/h, for the isotope's tabulated quadrupole moment Q (Stone, IAEA, INDC(NDS)-0833, 2021). A site's number counts its element's sites in the structure's order.", "The gradients are those of the magnetic state, whose order, uneven filling of the orbitals or slight distortion can give a site a gradient or an asymmetry that the structure's symmetry forbids. Where it makes a site's atoms differ, the largest is given. An NQR line leaves out the hyperfine field of that order, which would split it.", "Our tests had no ²H. Where water or a CH₃, NH₃ or NH₄ group turns, a measured coupling is an average, and can be far smaller.", "The remaining notes are on the crystal's structure and ground state.", "Without a U, the gap in r²SCAN+rVV10 of a compound with moments on an open d shell can be several times too narrow.", "r²SCAN+rVV10 can choose the wrong magnetic order, or give one to a crystal that really has none."], "caution": "Some of these results are doubtful; see the notes after them.", "values": {"sites": {"Mn": {"Vzz_1e21_V_per_m2": 4.93, "asymmetry": 0.26, "Vzz_axis": "at 82° to its shortest bond (to C)", "isotope": "55Mn", "quadrupole_coupling_size_MHz": 39.3, "highest_NQR_line_MHz": 11.6}, "C1": {"Vzz_1e21_V_per_m2": -0.52, "asymmetry": 0.3}, "C2": {"Vzz_1e21_V_per_m2": 0.5, "asymmetry": 0.41}, "C3": {"Vzz_1e21_V_per_m2": 1.2, "asymmetry": 0.34}, "C4": {"Vzz_1e21_V_per_m2": 1.48, "asymmetry": 0.18}, "C5": {"Vzz_1e21_V_per_m2": 1.45, "asymmetry": 0.18}, "C6": {"Vzz_1e21_V_per_m2": -0.44, "asymmetry": 0.45}, "C7": {"Vzz_1e21_V_per_m2": 0.44, "asymmetry": 0.52}, "C8": {"Vzz_1e21_V_per_m2": 0.48, "asymmetry": 0.48}, "C9": {"Vzz_1e21_V_per_m2": 2.42, "asymmetry": 0.03}, "C10": {"Vzz_1e21_V_per_m2": 1.73, "asymmetry": 0.09}, "C11": {"Vzz_1e21_V_per_m2": 0.47, "asymmetry": 0.13}, "C12": {"Vzz_1e21_V_per_m2": 0.53, "asymmetry": 0.92}, "C13": {"Vzz_1e21_V_per_m2": 0.5, "asymmetry": 0.04}, "C14": {"Vzz_1e21_V_per_m2": 0.56, "asymmetry": 0.38}, "H1": {"Vzz_1e21_V_per_m2": 2.8, "asymmetry": 0.03, "isotope": "2H", "quadrupole_coupling_size_MHz": 0.194, "highest_NQR_line_MHz": 0.146}, "H2": {"Vzz_1e21_V_per_m2": 3.0, "asymmetry": 0.07, "isotope": "2H", "quadrupole_coupling_size_MHz": 0.207, "highest_NQR_line_MHz": 0.159}, "H3": {"Vzz_1e21_V_per_m2": 2.7, "asymmetry": 0.01, "isotope": "2H", "quadrupole_coupling_size_MHz": 0.186, "highest_NQR_line_MHz": 0.14}, "H4": {"Vzz_1e21_V_per_m2": 2.68, "asymmetry": 0.01, "isotope": "2H", "quadrupole_coupling_size_MHz": 0.185, "highest_NQR_line_MHz": 0.139}, "H5": {"Vzz_1e21_V_per_m2": 2.81, "asymmetry": 0.03, "isotope": "2H", "quadrupole_coupling_size_MHz": 0.194, "highest_NQR_line_MHz": 0.147}, "H6": {"Vzz_1e21_V_per_m2": 2.84, "asymmetry": 0.01, "isotope": "2H", "quadrupole_coupling_size_MHz": 0.197, "highest_NQR_line_MHz": 0.148}, "H7": {"Vzz_1e21_V_per_m2": 2.86, "asymmetry": 0.03, "isotope": "2H", "quadrupole_coupling_size_MHz": 0.197, "highest_NQR_line_MHz": 0.149}, "H8": {"Vzz_1e21_V_per_m2": 2.79, "asymmetry": 0.03, "isotope": "2H", "quadrupole_coupling_size_MHz": 0.193, "highest_NQR_line_MHz": 0.146}, "H9": {"Vzz_1e21_V_per_m2": 2.82, "asymmetry": 0.02, "isotope": "2H", "quadrupole_coupling_size_MHz": 0.195, "highest_NQR_line_MHz": 0.147}, "H10": {"Vzz_1e21_V_per_m2": 2.82, "asymmetry": 0.02, "isotope": "2H", "quadrupole_coupling_size_MHz": 0.195, "highest_NQR_line_MHz": 0.147}, "H11": {"Vzz_1e21_V_per_m2": 2.69, "asymmetry": 0.01, "isotope": "2H", "quadrupole_coupling_size_MHz": 0.186, "highest_NQR_line_MHz": 0.14}, "H12": {"Vzz_1e21_V_per_m2": 2.8, "asymmetry": 0.02, "isotope": "2H", "quadrupole_coupling_size_MHz": 0.193, "highest_NQR_line_MHz": 0.146}, "H13": {"Vzz_1e21_V_per_m2": 2.85, "asymmetry": 0.02, "isotope": "2H", "quadrupole_coupling_size_MHz": 0.197, "highest_NQR_line_MHz": 0.149}, "H14": {"Vzz_1e21_V_per_m2": 2.83, "asymmetry": 0.02, "isotope": "2H", "quadrupole_coupling_size_MHz": 0.196, "highest_NQR_line_MHz": 0.148}, "H15": {"Vzz_1e21_V_per_m2": 2.81, "asymmetry": 0.02, "isotope": "2H", "quadrupole_coupling_size_MHz": 0.194, "highest_NQR_line_MHz": 0.146}, "H16": {"Vzz_1e21_V_per_m2": 2.81, "asymmetry": 0.02, "isotope": "2H", "quadrupole_coupling_size_MHz": 0.194, "highest_NQR_line_MHz": 0.146}, "H17": {"Vzz_1e21_V_per_m2": 3.0, "asymmetry": 0.07, "isotope": "2H", "quadrupole_coupling_size_MHz": 0.207, "highest_NQR_line_MHz": 0.159}, "H18": {"Vzz_1e21_V_per_m2": 2.81, "asymmetry": 0.03, "isotope": "2H", "quadrupole_coupling_size_MHz": 0.194, "highest_NQR_line_MHz": 0.147}, "H19": {"Vzz_1e21_V_per_m2": 2.77, "asymmetry": 0.03, "isotope": "2H", "quadrupole_coupling_size_MHz": 0.191, "highest_NQR_line_MHz": 0.145}, "H20": {"Vzz_1e21_V_per_m2": 2.8, "asymmetry": 0.03, "isotope": "2H", "quadrupole_coupling_size_MHz": 0.193, "highest_NQR_line_MHz": 0.146}, "H21": {"Vzz_1e21_V_per_m2": 2.82, "asymmetry": 0.03, "isotope": "2H", "quadrupole_coupling_size_MHz": 0.195, "highest_NQR_line_MHz": 0.147}, "H22": {"Vzz_1e21_V_per_m2": 2.84, "asymmetry": 0.03, "isotope": "2H", "quadrupole_coupling_size_MHz": 0.196, "highest_NQR_line_MHz": 0.148}, "H23": {"Vzz_1e21_V_per_m2": 2.73, "asymmetry": 0.03, "isotope": "2H", "quadrupole_coupling_size_MHz": 0.189, "highest_NQR_line_MHz": 0.143}}}, "structure": {"cell": {"a": 8.437, "b": 8.853, "c": 9.04, "alpha": 82.88, "beta": 81.49, "gamma": 62.08}, "sites": [["Mn", "1a", 0, 0, 0], ["C", "2i", 0.0473, 0.2043, 0.2548], ["C", "2i", 0.0541, 0.6183, 0.6816], ["C", "2i", 0.0657, 0.8171, 0.8471], ["C", "2i", 0.1069, 0.7325, -0.0075], ["C", "2i", 0.1753, 0.9041, 0.8075], ["C", "2i", 0.1917, -0.0023, 0.66], ["C", "2i", 0.2321, 0.1778, 0.1797], ["C", "2i", 0.2559, 0.1297, 0.6744], ["C", "2i", 0.2402, 0.7643, 0.0422], ["C", "2i", 0.2811, 0.8701, 0.9284], ["C", "2i", 0.2799, 0.5643, 0.2726], ["C", "2i", 0.3138, 0.7101, 0.1927], ["C", "2i", 0.3216, 0.8695, 0.5456], ["C", "2i", 0.5146, 0.6602, 0.1796], ["H", "2i", 0.0213, 0.3957, 0.3998], ["H", "2i", 0.049, 0.6539, 0.0534], ["H", "2i", 0.0682, 0.1084, 0.349], ["H", "2i", 0.0582, 0.0652, 0.6183], ["H", "2i", 0.0738, 0.5187, 0.772], ["H", "2i", 0.1729, 0.2162, 0.7621], ["H", "2i", 0.187, 0.5947, 0.6271], ["H", "2i", 0.2188, 0.2676, 0.0819], ["H", "2i", 0.1362, 0.6009, 0.2954], ["H", "2i", 0.2522, 0.2057, 0.5687], ["H", "2i", 0.2428, 0.8207, 0.2622], ["H", "2i", 0.3058, 0.2002, 0.2573], ["H", "2i", 0.3127, 0.0482, 0.1426], ["H", "2i", 0.2731, 0.7802, 0.5246], ["H", "2i", 0.3952, 0.0667, 0.7022], ["H", "2i", 0.3401, 0.9351, 0.4389], ["H", "2i", 0.3755, 0.9194, 0.9328], ["H", "2i", 0.3381, 0.5254, 0.3795], ["H", "2i", 0.3433, 0.4529, 0.2045], ["H", "2i", 0.4535, 0.7947, 0.5878], ["H", "2i", 0.4397, 0.3649, 0.709], ["H", "2i", 0.4557, 0.2387, 0.878], ["H", "2i", 0.4062, 0.4559, 0.8815]], "relaxed_in": "r²SCAN+rVV10", "starting_structure": "a measured one from the Crystallography Open Database"}, "ground_state": {"method": "r²SCAN+rVV10", "program": "dft", "energy_above_hull_meV_per_atom": 77, "magnetic_order": "ferromagnetic", "kind_of_order_is_decided_in_this_method": false}, "notes_on_the_results": {"notes": ["By Löwdin's projections, Mn's d orbitals hold 5.84 electrons, and dxy + dx²−y² − (dxz + dyz)/2 − dz² is +0.15, with z along the axis of Vzz. These counts move charge from anions to cations, so they compare only between sites with like neighbours, and to about 0.03 electron. A positive imbalance makes Vzz more positive, but uneven p orbitals, which aren't counted, often outweigh it.", "Where the asymmetry is near 1, Vzz's sign and axis say little.", "The remaining notes are on the crystal's structure and ground state.", "The crystal's relaxation moved far from the starting structure.", "Its volume ends 9% smaller than in the measured structure from which it began. The calculation leaves out thermal and zero-point expansion.", "The magnetic order is undecided, since the lowest states are too close to rank with confidence. The spins lie 8.4 Å or more apart and hardly couple, so they would be paramagnetic at all but the lowest temperatures."]}, "run_times": {"this_property": ["r²SCAN+rVV10 single point with electric field gradients (75 atoms, 80 k-points, spin-polarised): 69 s on 16 vCPUs (AMD EPYC).", "r²SCAN+rVV10 single point (75 atoms, 80 k-points, spin-polarised): 2.4 min on 16 vCPUs (Intel Xeon).", "Together these used 57 vCPU-minutes."]}}